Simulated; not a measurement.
{"formula": "Li2CoSn3O8", "space_group": "R-3m", "property": "relaxed structure and formation energy", "method": {"name": "r²SCAN+U (U = 2.3 eV on Co)", "program": "dft", "known_error": "On oxides and halides with a U in our tests, it missed measured formation enthalpies by 0.03 eV per atom and volumes by 1% on average. Its competing phases and elements may have used any of our builds. Put on one zero, their energies agreed within 0.13 meV per atom in nine of ten, but about one magnetic run in fifty ended in another state."}, "notes": ["A learned potential took the relaxation's first steps, and DFT finished it. No distortion of lower symmetry was looked for, except any that an order of spins or orbitals brings, so the crystal may be unstable against one.", "The values with spin–orbit coupling rest on a further run, with no atom moved and the spins started along c. All the others leave it out.", "The hull is built from a list of measured and predicted phases of these elements, in the same method. Most of those were relaxed by a learned potential and then loosely by DFT, which in a few left the potential's cell as it was.", "The energies of the metals with a U, and of O₂, F₂ and Cl₂, each have a shift that is fitted to measured formation enthalpies.", "A label such as O1 counts that element's sites, in the structure's order.", "The formation energy is relative to bcc Li, Co's fitted energy, grey Sn and O₂'s fitted energy.", "Our list of phases has no other structure of this formula, so none was compared.", "Its gap is called direct or indirect in the zone of the magnetic cell, which is twice as large as the crystal's primitive cell and folds its bands.", "In our tests on oxides, the gap in r²SCAN with a U missed measured ones by 0.5 eV on average, and was about as often too wide as too narrow.", "r²SCAN+U can choose the wrong magnetic order, or give one to a crystal that really has none."], "caution": "Some of these results are doubtful; see the notes after them.", "values": {"formation_energy_eV_per_atom": -1.922, "energy_above_hull_meV_per_atom": 13, "band_gap_eV": 2.25, "gap_is_direct": false, "least_direct_gap_eV": 2.28, "density_g_per_cm3": 5.51, "volume_Å3_per_atom": 11.99, "magnetic_order": "antiferromagnetic", "kind_of_order_is_decided_in_this_method": true, "net_moment_μB_per_formula_unit": 0.0, "formation_energy_with_spin_orbit_eV_per_atom": -1.917, "band_gap_with_spin_orbit_eV": 2.24, "dimensions_of_bonding": 3, "is_polar": false, "nearest_neighbours_Å": {"Li–O": 2.06, "Sn–O": 2.07, "Co–O": 2.13}, "neighbours": {"Li": "4 O (3 at 2.06 and 1 at 2.08 Å) [LiO₄ tetrahedron]", "Co": "6 O at 2.13 Å [CoO₆ octahedron, angles 84 to 96°]", "Sn": "6 O (4 at 2.07 and 2 at 2.12 Å) [SnO₆ octahedron, angles 84 to 96°]", "O1": "1 Li at 2.08 Å and 3 Sn at 2.12 Å", "O2": "1 Li at 2.06 Å, 2 Sn at 2.07 Å and 1 Co at 2.13 Å"}, "shortest_distances_of_other_pairs_Å": {"Co–Sn": 3.07, "Sn–Sn": 3.12, "Li–Li": 3.54, "Li–Sn": 3.59, "Li–Co": 3.67}, "lowest_mixture_of_other_formulas": [{"formula": "SnO2", "space_group": "P4_2/mnm", "share_of_atoms": 0.429, "formation_energy_eV_per_atom": -1.968, "structure_is_from": "the Materials Project"}, {"formula": "Li2SnO3", "space_group": "C2/c", "share_of_atoms": 0.429, "formation_energy_eV_per_atom": -2.135}, {"formula": "CoO", "space_group": "P6_3mc", "share_of_atoms": 0.143, "formation_energy_eV_per_atom": -1.233, "structure_is_from": "the Materials Project"}], "energy_above_that_mixture_meV_per_atom": 13}, "structure": {"cell": {"a": 6.241, "c": 14.929}, "sites": [["Li", "6c", 0, 0, 0.3813], ["Co", "3a", 0, 0, 0], ["Sn", "9d", 0.5, 0, 0.5], ["O", "6c", 0, 0, 0.2421], ["O", "18h", 0.1518, 0.8482, 0.0907]], "relaxed_in": "r²SCAN+U (U = 2.3 eV on Co)", "before_relaxation": {"source": "a calculated one, made by putting other elements into a structure from the Materials Project or the Crystallography Open Database and relaxing it with the learned potential PET-OMat", "space_group": "R-3m", "cell": {"a": 6.315, "c": 15.102}, "sites": [["Li", "6c", 0, 0, 0.382], ["Co", "3a", 0, 0, 0], ["Sn", "9d", 0.5, 0, 0.5], ["O", "6c", 0, 0, 0.243], ["O", "18h", 0.1519, 0.8481, 0.0902]]}}, "notes_on_the_results": {"notes": ["Through its 4 O, Li shares corners with 3 Co and 9 Sn. Through its 6 O, Co shares edges with 6 Sn, and corners with 6 Li. Through its 6 O, Sn shares edges with 2 Co and 4 Sn, and corners with 6 Li.", "The CoO in the mixture lies 4 meV per atom below its usual form, which is in space group Fm-3m (COD 1533087).", "Occupations of the d shells' natural orbitals, out of 1 for each spin, with U = 2.3 eV on Co: Co, majority 1.00 × 5 and minority 0.99 × 2, 0.13, 0.12, 0.03.", "The electrons with a U may settle in several states, and this is the lowest that a search found in this cell. The orbitals with a U have less symmetry than the starting structure, and the atoms were free to follow."]}, "run_times": {"relaxation_and_ground_state": ["The learned potential PET-OMat, first guess at the structure, which DFT may not use (14 atoms): 13 s on 4 vCPUs (Intel Xeon).", "r²SCAN+U single point (14 atoms, 4×4×4 k-mesh, spin-polarised): 18 s on 4 vCPUs (Intel Xeon).", "r²SCAN+U search for the lowest filling of the orbitals, 2 runs (spin-polarised, light settings): 38 s (28 atoms, 15 k-points) and 89 s (14 atoms, 16 k-points) on 4 vCPUs (Intel Xeon).", "r²SCAN+U single point, 12 runs: from 12 s (14 atoms, 60 k-points, light settings) to 31 s (14 atoms, 4×4×4 k-mesh, spin-polarised) on 4 vCPUs (Intel Xeon), summing to 3.8 min.", "r²SCAN+U single point, 3 runs (28 atoms, spin-polarised, light settings): from 9 s (30 k-points) to 14 s (32 k-points) on 16 vCPUs (Intel Xeon), summing to 32 s.", "r²SCAN+U relaxation, 4 runs (spin-polarised): from 12 s (14 atoms, 60 k-points, 3 steps) to 26 s (28 atoms, 108 k-points, 2 steps) on 16 vCPUs (Intel Xeon), summing to 73 s.", "r²SCAN+U single point with band energies, 3 runs (28 atoms, spin-polarised): from 12 s (24 k-points, bands at 10 k-points) to 55 s (108 k-points, bands at 68 k-points) on 16 vCPUs (Intel Xeon), summing to 94 s.", "r²SCAN+U+SOC single point with band energies (28 atoms, 24 k-points, bands at 10 k-points): 36 s on 16 vCPUs (Intel Xeon).", "Together these used 89 vCPU-minutes."]}}